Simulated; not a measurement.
{"title": "On bare monoclinic HfO₂(-111), one Hf atom takes 1 acnac", "sort": "removal by an acid", "process": "A model of a step in thermal atomic layer etching. Materials and reagents are varied systematically, so this pair needn't be a known or workable etch.", "surface": "bare monoclinic HfO₂(-111). The reacting atom is one of the top Hf atoms, chosen for its low coordination. It starts with 6 O as neighbours.", "notation": "Each energy is that of its equation's right side less the left, so it's negative where energy is released. What isn't in square brackets is a gas. acnac is 4-iminopent-2-en-2-olate.", "series": [{"series": "On oxides, a metal atom takes 1 acnac", "what_changes": "the surface", "here": "bare monoclinic HfO₂(-111)"}, {"series": "On bare monoclinic HfO₂(-111), one Hf atom takes 1 of an anionic ligand", "what_changes": "the ligand", "here": "acnac"}, {"series": "On bare monoclinic HfO₂(-111), one Hf atom takes one acnac after another", "what_changes": "their number", "here": 1}], "method": {"slab": "The slab was cut from the bulk crystal, with 3 trilayers, of which the lowest is held. Its back is bare and relaxed. For this record DFT relaxed all but the 36 held atoms of the slab's 108 (Hf₃₆O₇₂), in a periodic cell of 11.87 by 12.09 Å at 114° (1.31 nm²) that is 27.5 Å high.", "dft": "Plane-wave PAW DFT in our DFT code, with a cutoff of 570 eV (around which the plane waves fade out), the Γ point alone, Gaussian smearing of 0.02 eV and a dipole correction. Each gas is one molecule in a box, at the same cutoff. Structures were converged on r²SCAN+rVV10's own forces, to 0.03 eV/Å unless a doubt says otherwise, by our optimiser, in which a learned potential only chooses the next point. Each energy is then a single point with a search for lower electronic states, magnetic ones included. The values in HSE06-D3(BJ), rev-vdW-DF2, RPBE and ωB97M-V are such single points on r²SCAN+rVV10's structures, and not those methods' own minima or saddles. RPBE has no dispersion term, so can put a state that dispersion binds, as it does a large adsorbed molecule, far too high.", "search": "Each changed surface was searched with the potential PET-MAD-S 1.6, learned from r²SCAN without spin, with D3(BJ) added, in 432 relaxations from random starts, short hot dynamics, ligands placed anew, hops of anions and hops of protons. Only forms in which every ligand is whole and bonded to the reacting atom, and no other metal atom has moved by over 1.6 Å, were counted. Those counts include a deeper search, from new starts and with more moves of anions, for the surface with 1 acnac on its Hf atom and 1 H on its O atoms. Molecules' shapes and spins were searched with the learned potential OrbMol-v2. DFT relaxed the lowest one or few of each, and its own lowest is given. A lower form may exist."}, "known_errors": ["This sort missed our check against whether acetylacetone etches oxide powders continuously, a little or not at all, which tests only an order. Over 9 cases, the energy of an atom's whole removal from one flat face in r²SCAN+rVV10 put 7 of 20 like pairs (35%) in the measured order, where the mark was 75% and chance gives 50%. So these energies alone don't tell which oxides an acid etches. No other acid was tested. Split afterwards, 4 of 6 pairs of one valence were right, but only 3 of the other 14. The likely reason is that these energies lack the entropy of the gas that is used up, and so favour a metal that takes more ligands.", "A search with twice the effort and another seed led DFT to a form of one of the changed surfaces over 0.1 eV lower in 11 of 46 repeated cases (by up to 1.33 eV). Those repeats were made without any deeper search. On halides, slabs with 1.5 to 2.1 times the atoms changed 12 cases' energies by 0.076 eV on average (2.1% of their mean size), and by at most 0.22. VASP, on the same structures and where it found the same total moments, changed 26 cases' energies by 0.035 eV on average (1.3% of their mean size), and by at most 0.18. A finer k-mesh changed 24 cases' energies by 0.007 eV on average (0.2% of their mean size), and by at most 0.08.", "With two or more ligands on the atom, one search alone can miss a far lower form. ", "Molecules and crystals passed our check of the changes between like cases, against measured or tabulated enthalpies, which include the vibrations that these energies lack. r²SCAN+rVV10's mean errors, with their shares of the enthalpies' mean size, were 0.17 eV (5%) for 19 sublimations of halides, 0.10 eV (9%) for 13 gaseous dimers and adducts, 0.31 eV (33%) for 9 gas reactions that each exchange two to four F for Cl (half of it from InF₃ alone) and 0.33 eV (35%) for 4 reactions that form gaseous acetylacetonates. In the first two groups its values mostly lie above the enthalpies. On r²SCAN+rVV10's structures the four shares were 4, 8, 50 and 52% in HSE06-D3(BJ); 11, 10, 39 and 46% in rev-vdW-DF2; 43, 42, 41 and 53% in RPBE; 4, 5, 35 and 24% in ωB97M-V.", "Energies are electronic ones, extrapolated to no smearing, with no zero-point, thermal or entropy terms and no spin–orbit coupling. They hold for this slab and coverage, and the slab's size wasn't varied for this case.", "These are differences between minima. No barrier was calculated, nor any decomposition of the ligands, and each gas is the one written molecule, though some would condense or form larger ones."], "values": [{"quantity": "energy to take up the last ligand from its acid", "definition": "[the starting surface] + Hacnac → [the surface with 1 acnac on its Hf atom and 1 H on its O atoms]", "eV": {"r²SCAN+rVV10": -2.6, "HSE06-D3(BJ)": -2.61, "rev-vdW-DF2": -2.13, "RPBE": -0.53, "ωB97M-V": -2.74}, "agreement": "The 4 methods with dispersion agree on the sign, and span 0.61 eV, or 23% of r²SCAN+rVV10's value. RPBE, without dispersion, has the same sign as r²SCAN+rVV10."}], "states": {"about": "All of these are r²SCAN+rVV10's, unless a key names another method. An atom's number is its place in the cell, and a bonded neighbour is any atom within about 1.3 times the sum of the covalent radii. A slab's gap and edges are those of the whole thin slab at its k-points, surface states and underside included, so they aren't the material's own. The dipole is the whole cell's, and is positive where its positive end is on top. Numbers differ from state to state. Positions are those of the reacting atom, its ligands and their bonded neighbours, or of the atoms around a vacancy, with the vacuum along +z.", "each": [{"state": "the starting surface", "formula": "Hf₃₆O₇₂", "bonded_neighbours_Å": {"Hf99": "O106 1.97, O75 1.99, O96 2.11, O78 2.24, O102 2.26, O105 2.26"}, "bonds_that_tie_it_to_the_surface_Å": {"Hf99": [1.97, 1.99, 2.11, 2.24, 2.26, 2.26]}, "bader_charges_e": {"Hf99": 2.69}, "gap_eV": {"r²SCAN+rVV10": 4.56, "HSE06-D3(BJ)": 5.67}, "band_edges_from_the_vacuum_eV": {"r²SCAN+rVV10": {"highest_filled": -6.86, "lowest_empty": -2.3}, "HSE06-D3(BJ)": {"highest_filled": -7.54, "lowest_empty": -1.87}}, "dipole_e_Å": 0.0, "positions_Å": "O75 -0.26 2.71 12.28; O78 -3.05 3.57 12.62; O96 0.09 5.15 13.83; Hf99 -1.19 3.47 13.87; O102 -2.40 1.60 14.22; O105 -2.34 5.36 14.33; O106 0.33 2.60 14.77"}, {"state": "the surface with 1 acnac on its Hf atom and 1 H on its O atoms", "formula": "Hf₃₆C₅H₉NO₇₃", "other_starts_relaxed_by_dft_lie_higher_by_eV": [0.05, 0.08, 0.17], "bonded_neighbours_Å": {"Hf99": "O75 2.10, O96 2.10, O109 2.13, O78 2.16, O106 2.17, O105 2.21, O102 2.23", "H124": "O106 0.96"}, "bonds_that_tie_it_to_the_surface_Å": {"Hf99": [2.1, 2.1, 2.16, 2.17, 2.21, 2.23]}, "ligands'_bonds_to_metal_atoms_Å": ["acnac: O109–Hf99 2.13, N115–Hf89 2.21"], "rise_from_its_starting_place_Å": 0.1, "bader_charges_e": {"Hf99": 2.77, "O109": -1.28, "N115": -1.36, "sum over the ligands": -0.66}, "gap_eV": {"r²SCAN+rVV10": 3.48, "HSE06-D3(BJ)": 4.3}, "band_edges_from_the_vacuum_eV": {"r²SCAN+rVV10": {"highest_filled": -5.66, "lowest_empty": -2.17}, "HSE06-D3(BJ)": {"highest_filled": -6.1, "lowest_empty": -1.8}}, "dipole_e_Å": 0.55, "positions_Å": "O75 -0.22 2.68 12.37; O78 -3.03 3.55 12.71; Hf89 -4.26 1.99 13.48; O96 0.08 5.13 13.84; Hf99 -1.27 3.53 13.97; O102 -2.19 1.50 14.09; O105 -2.35 5.44 14.27; O106 0.52 2.63 14.82; O109 -1.68 3.52 16.07; C110 -2.31 4.24 16.94; C111 -1.48 5.27 17.65; C112 -3.66 4.13 17.22; C113 -4.55 3.33 16.46; C114 -6.02 3.61 16.52; N115 -4.12 2.38 15.65; H116 -0.61 4.79 18.10; H117 -1.10 5.98 16.91; H118 -2.03 5.81 18.41; H119 -4.09 4.82 17.94; H120 -6.33 3.82 17.54; H121 -6.22 4.52 15.94; H122 -6.59 2.75 16.16; H123 -3.13 2.22 15.82; H124 0.49 2.32 15.72"}, {"state": "Hacnac", "formula": "C₅H₉NO", "bonded_neighbours_Å": {"H1": "N8 1.02"}, "bader_charges_e": {"H1": 0.51, "O2": -1.21, "N8": -1.28}}]}, "run_times": ["r²SCAN+rVV10 relaxation in our DFT code, with the learned potential PET-MAD choosing the steps, 5 runs (108 to 124 atoms): 40 to 184 s each on 16 vCPUs (AMD EPYC, Intel Xeon).", "r²SCAN+rVV10 single point in our DFT code, with a search for lower electronic states, 5 runs (108 to 124 atoms): 88 to 841 s each on 16 vCPUs (AMD EPYC, Intel Xeon).", "search for low forms with the learned potential PET-MAD and D3(BJ), 3 runs (111 to 124 atoms): 981 to 2,838 s each on 16 vCPUs (AMD EPYC, Intel Xeon).", "search for low forms with the learned potential PET-MAD and D3(BJ), 2 runs (108 to 111 atoms): 1,807 to 2,414 s each on 32 vCPUs (AMD EPYC).", "rev-vdW-DF2 single point in our DFT code, with a search for lower electronic states, 2 runs (108 to 124 atoms): 42 to 111 s each on 16 vCPUs (AMD EPYC, Intel Xeon).", "RPBE single point in our DFT code, with a search for lower electronic states, 2 runs (108 to 124 atoms): 43 to 94 s each on 16 vCPUs (AMD EPYC, Intel Xeon).", "HSE06-D3(BJ) single point in our DFT code, with a search for lower electronic states (108 atoms): 19 s on one H200.", "ωB97M-V single point in our DFT code, with a search for lower electronic states (108 atoms): 45 s on one H200.", "HSE06-D3(BJ) single point in our DFT code, with a search for lower electronic states (124 atoms): 1,064 s on 16 vCPUs (Intel Xeon).", "ωB97M-V single point in our DFT code, with a search for lower electronic states (124 atoms): 1,932 s on 16 vCPUs (AMD EPYC).", "search for a molecule's low forms with the learned potential OrbMol-v2 (16 atoms): 68 s on 8 vCPUs (Intel Xeon).", "r²SCAN+rVV10 relaxation of a molecule in our DFT code, with the learned potential OrbMol-v2 choosing the steps (16 atoms): 30 s on 16 vCPUs (AMD EPYC).", "r²SCAN+rVV10 single point of a molecule in our DFT code, with a search for lower electronic states (16 atoms): 53 s on 8 vCPUs (AMD EPYC).", "rev-vdW-DF2 single point of a molecule in our DFT code, with a search for lower electronic states (16 atoms): 33 s on 8 vCPUs (AMD EPYC).", "RPBE single point of a molecule in our DFT code, with a search for lower electronic states (16 atoms): 18 s on 8 vCPUs (AMD EPYC).", "HSE06-D3(BJ) single point of a molecule in our DFT code, with a search for lower electronic states (16 atoms): 19 s on one H200.", "ωB97M-V single point of a molecule in our DFT code, with a search for lower electronic states (16 atoms): 20 s on one H200."]}